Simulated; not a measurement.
{"formula": "Ta3AlN", "space_group": "Cmcm", "property": "Bader charges", "method": {"name": "r²SCAN, with Bader's analysis of the density", "program": "our DFT code", "known_error": "In our tests on over 100 crystals, our DFT code's and VASP's mean charges of an element differed by 0.01 e in the median, and by about 0.3 e at most, in perchlorates, where our DFT code's match a calculation with all the electrons."}, "notes": ["A Bader charge is not an oxidation state: in a salt it's usually smaller, and in an alloy it also counts how the atoms share the space.", "Our own script averages the atoms' charges, and gives any maximum of the density on a bond between two like atoms of a non-metal or metalloid to those atoms.", "Electrons between the atoms, as in an electride, count as an atom's unless the density has a maximum there.", "The values leave out spin–orbit coupling."], "structure": {"cell": {"a": 3.185, "b": 10.758, "c": 8.42}, "sites": [["Ta", "4c", 0, 0.042, 0.25], ["Ta", "8f", 0, 0.3652, 0.0438], ["Al", "4c", 0, 0.744, 0.25], ["N", "4a", 0, 0, 0]], "relaxed_in": "r²SCAN", "starting_structure": "a calculated one from the Alexandria database"}, "values": {"mean_charges_e": {"Ta": 0.65, "Al": -0.11, "N": -1.85}, "mean_basin_volumes_Å3": {"Ta": 16.2, "Al": 13.5, "N": 9.9}}, "ground_state": {"method": "r²SCAN", "program": "our DFT code", "energy_above_hull_meV_per_atom": 74, "magnetic_order": "none"}, "run_times": {"this_property": ["Our DFT code, r²SCAN single point with Bader charges (10 atoms, 648 k-points): 58 s on 4 vCPUs (AMD EPYC)."]}}